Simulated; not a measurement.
{"formula": "CaPa2MoO8", "space_group": "Cmmm", "property": "magnetocrystalline anisotropy and orbital moments", "method": {"name": "r²SCAN with spin–orbit coupling, in the projected form, self-consistently", "program": "dft", "known_error": "Our tests hardly cover such a crystal, and so don't give its error. r²SCAN has no unique form for spins that can tilt. On 60 random magnets with small cells, in the DFT code but with older PAW data and coarser k-meshes, the spin–orbit part in its multicollinear form, which we trust less, differed from the projected form's by a median of 21%, and had the other sign for 6."}, "notes": ["These values belong to the calculated collinear order, which may well not be the real one, and another order would have others.", "With 4d and 5d ions we have set three insulators against measurements, whose sizes are uncertain by a factor of two or three. For SrRu₂O₆ and NaOsO₃ r²SCAN gave the measured easy axis, but a smaller size, by up to about five times, or fifteen with canting left out. For (NH₄)₂ReF₆, with rubidium standing in for its ammonium, it gave about twice the size that a powder's susceptibility suggests, and the other sign.", "The anisotropy is for 0 K, and includes the dipolar energy.", "The remaining notes are on the crystal's structure and ground state.", "Few compounds of Pa have been made, so a missing competing phase is likelier than usual.", "r²SCAN can choose the wrong magnetic order, or give one to a crystal that really has none."], "caution": "Some of these results are doubtful; see the notes after them.", "values": {"anisotropy_constant_MJ_per_m3": 1.04, "anisotropy_energy_meV_per_magnetic_atom": 1.1, "easy_axis": "a", "hard_axis": "b", "direction_is_clear_of_the_known_error": null, "spin_magnetisation_T": 0.14}, "structure": {"cell": {"a": 6.952, "b": 7.021, "c": 7.019}, "sites": [["Ca", "2a", 0, 0, 0], ["Pa", "4l", 0, 0.5, 0.2534], ["Mo", "2d", 0, 0, 0.5], ["O", "4i", 0, 0.3198, 0], ["O", "4j", 0, 0.3023, 0.5], ["O", "8o", 0.1923, 0, 0.285]], "relaxed_in": "r²SCAN", "starting_structure": "a calculated one from the Alexandria database"}, "ground_state": {"method": "r²SCAN", "program": "dft", "energy_above_hull_meV_per_atom": 175, "magnetic_order": "ferromagnetic", "kind_of_order_is_decided_in_this_method": false}, "notes_on_the_results": {"notes": ["These values may be far off, even in sign, since it is an insulator whose Mo has 2 of one spin's d orbitals, and none of the other's, over 80% full.", "The anisotropy is from self-consistent runs with spin–orbit coupling, which is too strong in a 5f shell for second variation. In r²SCAN, without the coupling, the spin moments within atomic spheres are Pa 0.06, Mo 1.05 μB. Without spin–orbit coupling, and on a rough k-mesh, the gap is about 0.4 eV. With the coupling, the narrowest in the self-consistent runs is 0.38 eV.", "The easiest direction comes out as a. Spins along c cost 1.11 meV per magnetic atom more, and along b, the hardest, 2.94. The barrier between the first two is K = 1.04 MJ/m³.", "The anisotropy field 2|K|/M would be 19.2 T and the hardness 8.39, but no field, magnetic hardness or energy product is given as a value where μ₀M is under 0.2 T.", "None of our tests against measurement had a 5f shell with so small a moment, or none.", "The dipolar part is summed over the spin density of the run without spin–orbit coupling. It leaves out each atom's field on itself, taking an atom to be all the points that lie nearest to it.", "In its projected form, r²SCAN sees the spin density only along the direction that is being tested, so a tilt of the spins away from that direction has no exchange field.", "The finest k-mesh has 256 points, with a smearing of 0.05 eV. The directions are compared by their free energies at that smearing. The PAW data and the cutoff, of 594 eV, are the defaults of the DFT code.", "The remaining notes are on the crystal's structure and ground state.", "The magnetic order is undecided, since the lowest states are too close to rank with confidence.", "The gap depends on the order: in r²SCAN and on the same k-points, another state, with opposed spins and no net moment, has a gap that is 0.29 eV wider.", "Without a U, the gap in r²SCAN of a compound with moments on an open d shell can be several times too narrow."]}, "run_times": {"this_property": ["r²SCAN single point (12 atoms, 108 k-points, spin-polarised): 16 s on 16 vCPUs (Intel Xeon).", "NumPy and SciPy, dipolar sum over the spin density: 7 s on 16 vCPUs (Intel Xeon).", "r²SCAN+SOC single point, 6 runs (12 atoms, non-collinear): from 28 s (108 k-points) to 56 s (256 k-points) on 16 vCPUs (Intel Xeon), summing to 4.4 min.", "Together these used 76 vCPU-minutes."]}}